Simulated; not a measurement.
{"material": "amorphous Zr₀.₉Ba₀.₁O₁.₃₈N₀.₃₅ on GaN", "family": "amorphous insulators on GaN and silicon carbide", "design": {"channel": "GaN", "host": "Zr", "guest": "Ba", "share": 0.1, "nitrogen": 0.2}, "what": "one cell of amorphous Zr₀.₉Ba₀.₁O₁.₃₈N₀.₃₅", "formula": "Ba4Zr33N12O52", "method": "Quenched from the melt with the learned potential PET-MAD, which also gave the vibrations, and relaxed with its cell in r²SCAN (our DFT code). The gap with vibrations is from one snapshot, so its difference from the gap at rest is noisy. A gap is at Γ. It passes over one filled level for every 20 anions, and up to as many empty ones that are spread over fewer than ten atoms. The optical permittivity is from r²SCAN in VASP.", "check_against_measurements": {"summary": "Barriers for holes were compared with 18 photoemission values from three groups, mostly of simple oxides on GaN. A change of insulator within one group's values was 0.63 eV off, against 1.03 eV for predicting no change, but among the metal oxides alone it was hardly better than predicting no change. Barriers for electrons failed the same check (1.6 eV off, no better than no change), and oxynitrides, the interface's own dipole and the other properties are unchecked.", "properties": {"barrier for holes": {"bar": "missed, with an error in a change of 0.63 eV, where 0.5 was allowed and predicting no change gives 1.03", "least_change_taken_as_resolved": "0.65 eV"}}, "failed": {"barrier for electrons": "an error in a change of 1.63 eV, against a bar of 0.50 and 1.60 for predicting no change"}}, "known_limit": "Against 12 measured cases on GaN and SiC, ten of this method's conduction edges were within about 0.8 eV, as often high as low. MgO's was about 3 eV too low, and that of an oxide of Al and Ti 1.5 eV too high. So a change in the barrier for electrons between insulators was no better than predicting none.", "caveats": ["By our own rule, a cell is partly crystallised if its cations' strongest Bragg peak is over half a perfect crystal's. Glassy ones have 0.15 to 0.4 of it, and some lie between.", "The hybrid's gaps of these glasses can miss those of real films by about 2 eV either way. Silica's is 9.9 eV against a measured 8.9 (Afanas'ev and Stesmans, 2000), and MgO's barriers on GaN are 2.3 eV for holes and 0.1 for electrons, against a measured 1.2 and 2.8 (Supardan and colleagues, 2019)."], "quench_ps": 13.8, "partly_crystallised": false, "density_g_cm3": 5.177, "optical_permittivity_zz": 4.722, "gap_ev": {"r2scan": 3.459, "hse06": 4.322, "dielectric_dependent_pbe0": 4.761, "dielectric_dependent_pbe0_with_vibrations": 4.658}, "cations": {"Ba": {"anions_around": 6.5, "median_bond_angstrom": 2.817}, "Zr": {"anions_around": 6.121, "median_bond_angstrom": 2.137}}, "largest_force_left_ev_angstrom": 0.038, "structure_from_learned_potential": {"lattice_angstrom": [[11.356, 0.0, 0.0], [0.0, 11.356, 0.0], [0.0, 0.0, 11.356]], "sites_fractional": [["Ba", 0.9925, 0.926, 0.0374], ["Zr", 0.8751, 0.1143, 0.2551], ["O", 0.4312, 0.2527, 0.548], ["Zr", 0.1225, 0.6369, 0.1013], ["Zr", 0.6284, 0.5537, 0.2805], ["O", 0.7551, 0.8929, 0.7141], ["O", 0.4013, 0.4916, 0.6379], ["Zr", 0.2359, 0.4841, 0.7989], ["O", 0.4543, 0.9387, 0.5134], ["O", 0.7209, 0.7022, 0.2132], ["Ba", 0.6145, 0.0884, 0.5719], ["N", 0.8136, 0.5929, 0.8697], ["O", 0.8002, 0.5032, 0.3343], ["Zr", 0.8274, 0.1786, 0.9421], ["Zr", 0.5057, 0.6075, 0.7428], ["Zr", 0.4941, 0.9889, 0.1782], ["Zr", 0.2773, 0.2557, 0.6223], ["O", 0.1141, 0.5704, 0.4581], ["O", 0.1545, 0.9374, 0.3692], ["N", 0.4197, 0.7264, 0.6226], ["Zr", 0.5046, 0.7704, 0.4583], ["O", 0.5907, 0.4357, 0.7976], ["O", 0.1825, 0.8589, 0.6071], ["O", 0.6502, 0.0284, 0.2443], ["N", 0.7129, 0.0796, 0.8561], ["O", 0.82, 0.1714, 0.4305], ["O", 0.9853, 0.3496, 0.3622], ["N", 0.9462, 0.6121, 0.0748], ["Ba", 0.4217, 0.1723, 0.9081], ["O", 0.2338, 0.9384, 0.0991], ["Zr", 0.7519, 0.4014, 0.6938], ["Zr", 0.8848, 0.0193, 0.7338], ["N", 0.5846, 0.3564, 0.3318], ["Zr", 0.6571, 0.4327, 0.9634], ["Zr", 0.7584, 0.3437, 0.4009], ["O", 0.3471, 0.3975, 0.048], ["O", 0.9833, 0.3484, 0.0534], ["O", 0.7541, 0.8387, 0.9883], ["N", 0.8889, 0.4043, 0.5721], ["Zr", 0.1196, 0.7872, 0.7604], ["Zr", 0.6348, 0.9181, 0.866], ["O", 0.1109, 0.4766, 0.2099], ["O", 0.2658, 0.8813, 0.8188], ["O", 0.1531, 0.497, 0.9704], ["Zr", 0.9182, 0.437, 0.2052], ["O", 0.1821, 0.4182, 0.6103], ["N", 0.3702, 0.5975, 0.8637], ["O", 0.7644, 0.4797, 0.1007], ["O", 0.5168, 0.8311, 0.2743], ["O", 0.4818, 0.9203, 0.0072], ["Zr", 0.1768, 0.3453, 0.0831], ["O", 0.8362, 0.0886, 0.0893], ["Zr", 0.1511, 0.026, 0.5231], ["Zr", 0.2248, 0.1081, 0.2048], ["O", 0.5677, 0.3105, 0.0445], ["O", 0.3276, 0.456, 0.4213], ["Zr", 0.785, 0.7054, 0.7306], ["O", 0.8408, 0.1991, 0.6814], ["N", 0.9843, 0.0365, 0.5792], ["Zr", 0.9545, 0.2212, 0.5405], ["O", 0.496, 0.9794, 0.7625], ["O", 0.6814, 0.8302, 0.4553], ["O", 0.6536, 0.3374, 0.5614], ["O", 0.1057, 0.756, 0.2299], ["O", 0.3243, 0.724, 0.4018], ["O", 0.9628, 0.0982, 0.8761], ["O", 0.3494, 0.9928, 0.2824], ["Zr", 0.4963, 0.4147, 0.4881], ["Zr", 0.2883, 0.6, 0.5346], ["Zr", 0.3084, 0.8325, 0.9848], ["Zr", 0.3702, 0.9027, 0.6632], ["O", 0.4827, 0.5051, 0.1919], ["N", 0.2587, 0.2874, 0.2468], ["O", 0.4274, 0.15, 0.1405], ["O", 0.5897, 0.5977, 0.0034], ["N", 0.5511, 0.5886, 0.4326], ["O", 0.2844, 0.3138, 0.7956], ["O", 0.9755, 0.8709, 0.801], ["O", 0.8062, 0.3554, 0.8786], ["O", 0.2021, 0.1776, 0.0414], ["Zr", 0.9488, 0.4837, 0.9308], ["Zr", 0.4112, 0.5704, 0.0387], ["Ba", 0.9856, 0.7842, 0.4245], ["Zr", 0.7704, 0.6707, 0.0345], ["N", 0.1457, 0.2148, 0.4921], ["O", 0.2766, 0.0768, 0.6487], ["O", 0.8711, 0.9318, 0.2861], ["O", 0.6118, 0.7427, 0.7997], ["N", 0.3145, 0.7021, 0.1141], ["O", 0.0469, 0.1136, 0.2266], ["Zr", 0.7078, 0.8637, 0.2905], ["Zr", 0.4553, 0.3242, 0.1928], ["O", 0.9476, 0.683, 0.6409], ["Zr", 0.2653, 0.8269, 0.2721], ["O", 0.1823, 0.6282, 0.69], ["Zr", 0.1636, 0.3786, 0.3787], ["Zr", 0.0223, 0.5208, 0.6079], ["O", 0.8143, 0.2868, 0.2313], ["O", 0.7004, 0.5752, 0.6506], ["O", 0.1391, 0.7475, 0.9485], ["O", 0.0404, 0.4694, 0.7823]]}, "structure_after_r2scan": {"lattice_angstrom": [[11.276, -0.153, 0.112], [-0.153, 11.113, -0.27], [0.112, -0.27, 11.682]], "sites_fractional": [["Ba", 0.0298, 0.9534, 0.0216], ["Zr", 0.8908, 0.1176, 0.259], ["O", 0.4378, 0.2455, 0.5366], ["Zr", 0.1222, 0.6375, 0.1019], ["Zr", 0.6253, 0.5512, 0.2792], ["O", 0.7586, 0.8964, 0.7196], ["O", 0.4116, 0.4861, 0.6333], ["Zr", 0.2292, 0.4926, 0.8048], ["O", 0.4336, 0.94, 0.5182], ["O", 0.7152, 0.7068, 0.2119], ["Ba", 0.6129, 0.0853, 0.5621], ["N", 0.8131, 0.5914, 0.8756], ["O", 0.8052, 0.5083, 0.3285], ["Zr", 0.8349, 0.1877, 0.9704], ["Zr", 0.5121, 0.6069, 0.7384], ["Zr", 0.4784, 0.9761, 0.1654], ["Zr", 0.2857, 0.2736, 0.6159], ["O", 0.1142, 0.5556, 0.4629], ["O", 0.159, 0.9177, 0.3947], ["N", 0.425, 0.7266, 0.6244], ["Zr", 0.4951, 0.7725, 0.4586], ["O", 0.5956, 0.4292, 0.7889], ["O", 0.184, 0.868, 0.6225], ["O", 0.6368, 0.0226, 0.2204], ["N", 0.7282, 0.0847, 0.8706], ["O", 0.8131, 0.1678, 0.4263], ["O", 0.9768, 0.3241, 0.3544], ["N", 0.9432, 0.6089, 0.0785], ["Ba", 0.3915, 0.162, 0.9], ["O", 0.2677, 0.928, 0.1024], ["Zr", 0.7549, 0.3859, 0.6883], ["Zr", 0.881, 0.036, 0.7457], ["N", 0.5867, 0.3584, 0.3214], ["Zr", 0.657, 0.4304, 0.9509], ["Zr", 0.765, 0.3441, 0.3935], ["O", 0.343, 0.3853, 0.041], ["O", 0.9762, 0.3368, 0.0474], ["O", 0.7588, 0.8359, 0.9762], ["N", 0.8941, 0.4058, 0.5688], ["Zr", 0.1132, 0.7952, 0.7629], ["Zr", 0.637, 0.9244, 0.868], ["O", 0.1005, 0.4731, 0.2065], ["O", 0.266, 0.8902, 0.8296], ["O", 0.149, 0.4881, 0.9729], ["Zr", 0.9108, 0.4388, 0.1939], ["O", 0.186, 0.4312, 0.628], ["N", 0.3747, 0.6113, 0.8692], ["O", 0.7668, 0.4681, 0.0888], ["O", 0.4928, 0.8278, 0.2734], ["O", 0.4882, 0.9062, 0.996], ["Zr", 0.1705, 0.3391, 0.081], ["O", 0.8597, 0.0782, 0.0969], ["Zr", 0.1557, 0.0297, 0.5347], ["Zr", 0.2365, 0.1077, 0.2023], ["O", 0.5623, 0.3117, 0.0346], ["O", 0.3215, 0.4362, 0.4358], ["Zr", 0.789, 0.7091, 0.7455], ["O", 0.819, 0.2049, 0.6695], ["N", 0.9854, 0.0453, 0.5884], ["Zr", 0.9504, 0.2186, 0.535], ["O", 0.5024, 0.9863, 0.7622], ["O", 0.6614, 0.858, 0.4492], ["O", 0.6571, 0.3435, 0.5469], ["O", 0.1096, 0.7549, 0.2344], ["O", 0.3184, 0.7138, 0.4087], ["O", 0.9665, 0.129, 0.8769], ["O", 0.3457, 0.0028, 0.2912], ["Zr", 0.5004, 0.4088, 0.4795], ["Zr", 0.2907, 0.593, 0.5424], ["Zr", 0.319, 0.8077, 0.9731], ["Zr", 0.3692, 0.905, 0.6717], ["O", 0.4761, 0.5065, 0.1924], ["N", 0.2587, 0.2927, 0.2388], ["O", 0.4218, 0.1424, 0.131], ["O", 0.593, 0.5951, 0.0076], ["N", 0.5499, 0.5906, 0.4286], ["O", 0.2885, 0.3254, 0.791], ["O", 0.9764, 0.8911, 0.8093], ["O", 0.8071, 0.3495, 0.8737], ["O", 0.191, 0.1647, 0.0403], ["Zr", 0.944, 0.4811, 0.9315], ["Zr", 0.4128, 0.5589, 0.0371], ["Ba", 0.9756, 0.7808, 0.4196], ["Zr", 0.7707, 0.6755, 0.0366], ["N", 0.1456, 0.2224, 0.4928], ["O", 0.277, 0.095, 0.6572], ["O", 0.861, 0.9395, 0.2992], ["O", 0.612, 0.7438, 0.8041], ["N", 0.3128, 0.6892, 0.1111], ["O", 0.0621, 0.0937, 0.2356], ["Zr", 0.6962, 0.8739, 0.2864], ["Zr", 0.4574, 0.3211, 0.1833], ["O", 0.958, 0.6933, 0.6559], ["Zr", 0.272, 0.8234, 0.2834], ["O", 0.1903, 0.6381, 0.6945], ["Zr", 0.1565, 0.3734, 0.3733], ["Zr", 0.0256, 0.5262, 0.6155], ["O", 0.8077, 0.2811, 0.224], ["O", 0.705, 0.5802, 0.657], ["O", 0.1383, 0.742, 0.9467], ["O", 0.0371, 0.4816, 0.786]]}, "run_times": ["r²SCAN and HSE06 on the channel's crystal in our DFT code (4 atoms): 11 s on 16 vCPUs (Intel Xeon).", "melt, quench and vibrations of the glass with PET-MAD, 6 runs (101 atoms): 837 to 1,061 s each on 4 vCPUs (Intel Xeon).", "r²SCAN relaxation of the glass in our DFT code, 6 runs (101 atoms): 214 to 710 s each on 16 vCPUs (Intel Xeon).", "levels of the glass in our DFT code, once with HSE06 and twice with dielectric-dependent PBE0, 6 runs (101 atoms): 365 to 1,141 s each on 16 vCPUs (Intel Xeon).", "melt and quench of the insulator on the channel with PET-MAD, 10 runs (285 atoms): 1,297 to 2,014 s each on 16 vCPUs (AMD EPYC).", "r²SCAN relaxation of the stack in our DFT code, 10 runs (375 atoms): 410 to 1,495 s each on 16 vCPUs (Intel Xeon)."]}